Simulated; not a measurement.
{"material": "amorphous Zr₀.₆Ti₀.₄O₂ on 4H-SiC", "family": "amorphous insulators on GaN and silicon carbide", "design": {"channel": "4H-SiC", "host": "Zr", "guest": "Ti", "share": 0.4, "nitrogen": 0}, "what": "one periodic stack of amorphous Zr₀.₆Ti₀.₄O₂ and 4H-SiC(0001), with two interfaces", "formula": "Ti12Zr18C120H24O72Si120", "method": "Quenched from the melt with the learned potential PET-MAD, and partly relaxed in r²SCAN with the channel's inner planes held. The barriers use this stack's line-up, HSE06 edges for the channel, and dielectric-dependent PBE0 edges for the vibrating glass. The channel is two mirrored halves, whose backs are capped with hydrogen and face each other across a gap.", "check_against_measurements": {"summary": "Barriers for holes were compared with 18 photoemission values from three groups, mostly of simple oxides on GaN. A change of insulator within one group's values was 0.63 eV off, against 1.03 eV for predicting no change, but among the metal oxides alone it was hardly better than predicting no change. Barriers for electrons failed the same check (1.6 eV off, no better than no change), and oxynitrides, the interface's own dipole and the other properties are unchecked.", "properties": {"barrier for holes": {"bar": "missed, with an error in a change of 0.63 eV, where 0.5 was allowed and predicting no change gives 1.03", "least_change_taken_as_resolved": "0.65 eV"}}, "failed": {"barrier for electrons": "an error in a change of 1.63 eV, against a bar of 0.50 and 1.60 for predicting no change"}}, "known_limit": "Against 12 measured cases on GaN and SiC, ten of this method's conduction edges were within about 0.8 eV, as often high as low. MgO's was about 3 eV too low, and that of an oxide of Al and Ti 1.5 eV too high. So a change in the barrier for electrons between insulators was no better than predicting none.", "caveats": ["By our own rule, a cell is partly crystallised if its cations' strongest Bragg peak is over half a perfect crystal's. Glassy ones have 0.15 to 0.4 of it, and some lie between.", "The hybrid's gaps of these glasses can miss those of real films by about 2 eV either way. Silica's is 9.9 eV against a measured 8.9 (Afanas'ev and Stesmans, 2000), and MgO's barriers on GaN are 2.3 eV for holes and 0.1 for electrons, against a measured 1.2 and 2.8 (Supardan and colleagues, 2019)."], "quench_ps": 13.8, "partly_crystallised": false, "strongest_bragg_peak_of_the_cations": 0.409, "barriers_ev": {"electrons": 0.221, "holes": 1.637}, "r2scan_gap_at_one_k_point_ev": 2.031, "largest_force_left_ev_angstrom": 0.197, "structure_from_learned_potential": {"lattice_angstrom": [[9.228, 5.328, 0.0], [-9.228, 5.328, 0.0], [0.0, 0.0, 43.488]], "sites_fractional": [["Si", 0.9999, 0.5033, 0.6315], ["Si", 0.1689, 0.8367, 0.6297], ["Si", 0.0062, 0.0084, 0.631], ["Si", 0.1704, 0.3376, 0.6281], ["Si", 0.3374, 0.6699, 0.6304], ["Si", 0.3373, 0.1709, 0.6278], ["Si", 0.4994, 0.4991, 0.6284], ["Si", 0.6709, 0.836, 0.6324], ["Si", 0.5001, 0.9999, 0.6301], ["Si", 0.6676, 0.3391, 0.6301], ["Si", 0.8359, 0.6687, 0.6315], ["Si", 0.8382, 0.1732, 0.6306], ["C", 0.1688, 0.669, 0.6168], ["C", 0.3346, 0.0009, 0.6149], ["C", 0.1694, 0.1707, 0.6144], ["C", 0.3357, 0.5042, 0.6148], ["C", 0.5043, 0.8346, 0.6162], ["C", 0.5031, 0.3363, 0.6142], ["C", 0.669, 0.6689, 0.6168], ["C", 0.836, 0.0038, 0.6172], ["C", 0.6685, 0.1699, 0.6169], ["C", 0.8354, 0.5035, 0.6156], ["C", 0.0015, 0.8373, 0.6167], ["C", 0.0026, 0.3383, 0.6156], ["Si", 0.1668, 0.6668, 0.5727], ["Si", 0.3333, 0.9996, 0.5719], ["Si", 0.1666, 0.167, 0.5717], ["Si", 0.3337, 0.501, 0.5718], ["Si", 0.501, 0.8332, 0.5726], ["Si", 0.5009, 0.3339, 0.5716], ["Si", 0.6673, 0.6674, 0.5728], ["Si", 0.8335, 0.0005, 0.573], ["Si", 0.6671, 0.1673, 0.5728], ["Si", 0.8337, 0.5007, 0.5725], ["Si", 0.0, 0.834, 0.5728], ["Si", 0.0, 0.3343, 0.5723], ["C", 0.1667, 0.5, 0.5579], ["C", 0.3333, 0.8333, 0.5579], ["C", 0.1667, 1.0, 0.5579], ["C", 0.3333, 0.3333, 0.5579], ["C", 0.5, 0.6667, 0.5579], ["C", 0.5, 0.1667, 0.5579], ["C", 0.6667, 0.5, 0.5579], ["C", 0.8333, 0.8333, 0.5579], ["C", 0.6667, 1.0, 0.5579], ["C", 0.8333, 0.3333, 0.5579], ["C", 0.0, 0.6667, 0.5579], ["C", 0.0, 0.1667, 0.5579], ["Si", 0.1667, 0.5, 0.5144], ["Si", 0.3333, 0.8333, 0.5144], ["Si", 0.1667, 1.0, 0.5144], ["Si", 0.3333, 0.3333, 0.5144], ["Si", 0.5, 0.6667, 0.5144], ["Si", 0.5, 0.1667, 0.5144], ["Si", 0.6667, 0.5, 0.5144], ["Si", 0.8333, 0.8333, 0.5144], ["Si", 0.6667, 1.0, 0.5144], ["Si", 0.8333, 0.3333, 0.5144], ["Si", 0.0, 0.6667, 0.5144], ["Si", 0.0, 0.1667, 0.5144], ["C", 0.1667, 0.6667, 0.4999], ["C", 0.3333, 0.0, 0.4999], ["C", 0.1667, 0.1667, 0.4999], ["C", 0.3333, 0.5, 0.4999], ["C", 0.5, 0.8333, 0.4999], ["C", 0.5, 0.3333, 0.4999], ["C", 0.6667, 0.6667, 0.4999], ["C", 0.8333, 0.0, 0.4999], ["C", 0.6667, 0.1667, 0.4999], ["C", 0.8333, 0.5, 0.4999], ["C", 0.0, 0.8333, 0.4999], ["C", 0.0, 0.3333, 0.4999], ["Si", 0.1667, 0.6667, 0.4564], ["Si", 0.3333, 0.0, 0.4564], ["Si", 0.1667, 0.1667, 0.4564], ["Si", 0.3333, 0.5, 0.4564], ["Si", 0.5, 0.8333, 0.4564], ["Si", 0.5, 0.3333, 0.4564], ["Si", 0.6667, 0.6667, 0.4564], ["Si", 0.8333, 0.0, 0.4564], ["Si", 0.6667, 0.1667, 0.4564], ["Si", 0.8333, 0.5, 0.4564], ["Si", 0.0, 0.8333, 0.4564], ["Si", 0.0, 0.3333, 0.4564], ["C", 1.0, 0.5, 0.4421], ["C", 0.1667, 0.8333, 0.4421], ["C", 0.0, 0.0, 0.4421], ["C", 0.1667, 0.3333, 0.4421], ["C", 0.3333, 0.6667, 0.4421], ["C", 0.3333, 0.1667, 0.4421], ["C", 0.5, 0.5, 0.4421], ["C", 0.6667, 0.8333, 0.4421], ["C", 0.5, 1.0, 0.4421], ["C", 0.6667, 0.3333, 0.4421], ["C", 0.8333, 0.6667, 0.4421], ["C", 0.8333, 0.1667, 0.4421], ["Si", 1.0, 0.5, 0.3986], ["Si", 0.1667, 0.8333, 0.3986], ["Si", 0.0, 0.0, 0.3986], ["Si", 0.1667, 0.3333, 0.3986], ["Si", 0.3333, 0.6667, 0.3986], ["Si", 0.3333, 0.1667, 0.3986], ["Si", 0.5, 0.5, 0.3986], ["Si", 0.6667, 0.8333, 0.3986], ["Si", 0.5, 1.0, 0.3986], ["Si", 0.6667, 0.3333, 0.3986], ["Si", 0.8333, 0.6667, 0.3986], ["Si", 0.8333, 0.1667, 0.3986], ["C", 0.1667, 0.6667, 0.3841], ["C", 0.3333, 0.0, 0.3841], ["C", 0.1667, 0.1667, 0.3841], ["C", 0.3333, 0.5, 0.3841], ["C", 0.5, 0.8333, 0.3841], ["C", 0.5, 0.3333, 0.3841], ["C", 0.6667, 0.6667, 0.3841], ["C", 0.8333, 0.0, 0.3841], ["C", 0.6667, 0.1667, 0.3841], ["C", 0.8333, 0.5, 0.3841], ["C", 0.0, 0.8333, 0.3841], ["C", 0.0, 0.3333, 0.3841], ["H", 0.1667, 0.6667, 0.3595], ["H", 0.3333, 0.0, 0.3595], ["H", 0.1667, 0.1667, 0.3595], ["H", 0.3333, 0.5, 0.3595], ["H", 0.5, 0.8333, 0.3595], ["H", 0.5, 0.3333, 0.3595], ["H", 0.6667, 0.6667, 0.3595], ["H", 0.8333, 0.0, 0.3595], ["H", 0.6667, 0.1667, 0.3595], ["H", 0.8333, 0.5, 0.3595], ["H", 0.0, 0.8333, 0.3595], ["H", 0.0, 0.3333, 0.3595], ["Si", 0.995, 0.4984, 0.9989], ["Si", 0.1632, 0.8331, 0.0013], ["Si", 0.9959, 0.9977, 0.0014], ["Si", 0.163, 0.3338, 0.998], ["Si", 0.3339, 0.6697, 0.9977], ["Si", 0.3303, 0.1647, 0.0008], ["Si", 0.4988, 0.497, 0.9983], ["Si", 0.6643, 0.838, 0.998], ["Si", 0.497, 0.0017, 0.0001], ["Si", 0.6624, 0.3325, 0.001], ["Si", 0.8308, 0.6647, 0.9999], ["Si", 0.8287, 0.1673, 0.0006], ["C", 0.1645, 0.6648, 0.0131], ["C", 0.3305, 0.999, 0.015], ["C", 0.1633, 0.167, 0.0136], ["C", 0.3316, 0.5002, 0.0122], ["C", 0.4985, 0.8345, 0.014], ["C", 0.4968, 0.3322, 0.0151], ["C", 0.6642, 0.6686, 0.0123], ["C", 0.8305, 0.0007, 0.0142], ["C", 0.6636, 0.1669, 0.015], ["C", 0.8304, 0.4993, 0.0145], ["C", 0.9959, 0.8318, 0.0155], ["C", 0.9979, 0.3335, 0.0138], ["Si", 0.1665, 0.666, 0.0573], ["Si", 0.3332, 0.9999, 0.0581], ["Si", 0.1662, 0.1672, 0.0576], ["Si", 0.333, 0.5001, 0.0568], ["Si", 0.4998, 0.8332, 0.0574], ["Si", 0.4995, 0.3333, 0.058], ["Si", 0.666, 0.6671, 0.057], ["Si", 0.8324, 0.9998, 0.0578], ["Si", 0.6661, 0.1666, 0.0581], ["Si", 0.833, 0.5, 0.0579], ["Si", 0.9991, 0.8329, 0.0584], ["Si", 0.0, 0.3336, 0.0575], ["C", 0.1667, 0.5, 0.0722], ["C", 0.3333, 0.8333, 0.0722], ["C", 0.1667, 1.0, 0.0722], ["C", 0.3333, 0.3333, 0.0722], ["C", 0.5, 0.6667, 0.0722], ["C", 0.5, 0.1667, 0.0722], ["C", 0.6667, 0.5, 0.0722], ["C", 0.8333, 0.8333, 0.0722], ["C", 0.6667, 1.0, 0.0722], ["C", 0.8333, 0.3333, 0.0722], ["C", 0.0, 0.6667, 0.0722], ["C", 0.0, 0.1667, 0.0722], ["Si", 0.1667, 0.5, 0.1158], ["Si", 0.3333, 0.8333, 0.1158], ["Si", 0.1667, 1.0, 0.1158], ["Si", 0.3333, 0.3333, 0.1158], ["Si", 0.5, 0.6667, 0.1158], ["Si", 0.5, 0.1667, 0.1158], ["Si", 0.6667, 0.5, 0.1158], ["Si", 0.8333, 0.8333, 0.1158], ["Si", 0.6667, 1.0, 0.1158], ["Si", 0.8333, 0.3333, 0.1158], ["Si", 0.0, 0.6667, 0.1158], ["Si", 0.0, 0.1667, 0.1158], ["C", 0.1667, 0.6667, 0.1303], ["C", 0.3333, 0.0, 0.1303], ["C", 0.1667, 0.1667, 0.1303], ["C", 0.3333, 0.5, 0.1303], ["C", 0.5, 0.8333, 0.1303], ["C", 0.5, 0.3333, 0.1303], ["C", 0.6667, 0.6667, 0.1303], ["C", 0.8333, 0.0, 0.1303], ["C", 0.6667, 0.1667, 0.1303], ["C", 0.8333, 0.5, 0.1303], ["C", 0.0, 0.8333, 0.1303], ["C", 0.0, 0.3333, 0.1303], ["Si", 0.1667, 0.6667, 0.1737], ["Si", 0.3333, 0.0, 0.1737], ["Si", 0.1667, 0.1667, 0.1737], ["Si", 0.3333, 0.5, 0.1737], ["Si", 0.5, 0.8333, 0.1737], ["Si", 0.5, 0.3333, 0.1737], ["Si", 0.6667, 0.6667, 0.1737], ["Si", 0.8333, 0.0, 0.1737], ["Si", 0.6667, 0.1667, 0.1737], ["Si", 0.8333, 0.5, 0.1737], ["Si", 0.0, 0.8333, 0.1737], ["Si", 0.0, 0.3333, 0.1737], ["C", 1.0, 0.5, 0.188], ["C", 0.1667, 0.8333, 0.188], ["C", 0.0, 0.0, 0.188], ["C", 0.1667, 0.3333, 0.188], ["C", 0.3333, 0.6667, 0.188], ["C", 0.3333, 0.1667, 0.188], ["C", 0.5, 0.5, 0.188], ["C", 0.6667, 0.8333, 0.188], ["C", 0.5, 1.0, 0.188], ["C", 0.6667, 0.3333, 0.188], ["C", 0.8333, 0.6667, 0.188], ["C", 0.8333, 0.1667, 0.188], ["Si", 1.0, 0.5, 0.2316], ["Si", 0.1667, 0.8333, 0.2316], ["Si", 0.0, 0.0, 0.2316], ["Si", 0.1667, 0.3333, 0.2316], ["Si", 0.3333, 0.6667, 0.2316], ["Si", 0.3333, 0.1667, 0.2316], ["Si", 0.5, 0.5, 0.2316], ["Si", 0.6667, 0.8333, 0.2316], ["Si", 0.5, 1.0, 0.2316], ["Si", 0.6667, 0.3333, 0.2316], ["Si", 0.8333, 0.6667, 0.2316], ["Si", 0.8333, 0.1667, 0.2316], ["C", 0.1667, 0.6667, 0.2461], ["C", 0.3333, 0.0, 0.2461], ["C", 0.1667, 0.1667, 0.2461], ["C", 0.3333, 0.5, 0.2461], ["C", 0.5, 0.8333, 0.2461], ["C", 0.5, 0.3333, 0.2461], ["C", 0.6667, 0.6667, 0.2461], ["C", 0.8333, 0.0, 0.2461], ["C", 0.6667, 0.1667, 0.2461], ["C", 0.8333, 0.5, 0.2461], ["C", 0.0, 0.8333, 0.2461], ["C", 0.0, 0.3333, 0.2461], ["H", 0.1667, 0.6667, 0.2707], ["H", 0.3333, 0.0, 0.2707], ["H", 0.1667, 0.1667, 0.2707], ["H", 0.3333, 0.5, 0.2707], ["H", 0.5, 0.8333, 0.2707], ["H", 0.5, 0.3333, 0.2707], ["H", 0.6667, 0.6667, 0.2707], ["H", 0.8333, 0.0, 0.2707], ["H", 0.6667, 0.1667, 0.2707], ["H", 0.8333, 0.5, 0.2707], ["H", 0.0, 0.8333, 0.2707], ["H", 0.0, 0.3333, 0.2707], ["O", 0.4396, 0.7933, 0.826], ["O", 0.05, 0.4561, 0.8102], ["O", 0.3422, 0.6665, 0.6688], ["Zr", 0.0359, 0.4802, 0.8583], ["Zr", 0.4686, 0.3071, 0.9346], ["O", 0.2229, 0.4117, 0.7227], ["O", 0.3053, 0.5456, 0.7796], ["O", 0.4446, 0.9504, 0.8945], ["O", 0.3494, 0.6893, 0.9601], ["O", 0.6591, 0.3451, 0.7822], ["O", 0.6181, 0.5806, 0.8831], ["O", 0.8381, 0.6571, 0.8483], ["O", 0.3329, 0.1635, 0.9632], ["Ti", 0.3923, 0.9329, 0.8114], ["O", 0.7629, 0.7112, 0.7289], ["O", 0.1536, 0.3313, 0.9598], ["O", 0.3209, 0.1231, 0.7786], ["O", 0.1183, 0.6806, 0.8529], ["Zr", 0.7052, 0.4472, 0.8691], ["Zr", 0.644, 0.5219, 0.701], ["O", 0.8441, 0.0323, 0.7193], ["Zr", 0.2051, 0.0278, 0.6949], ["O", 0.8958, 0.4788, 0.8941], ["O", 0.858, 0.1962, 0.6684], ["O", 0.7004, 0.8529, 0.8524], ["Zr", 0.4871, 0.8577, 0.9331], ["O", 0.2936, 0.9913, 0.8432], ["O", 0.5585, 0.8826, 0.727], ["Zr", 0.8546, 0.0352, 0.9301], ["O", 0.0099, 0.924, 0.8551], ["O", 0.829, 0.505, 0.7186], ["Ti", 0.4351, 0.6233, 0.8089], ["Ti", 0.1445, 0.3227, 0.9176], ["Ti", 0.4172, 0.539, 0.8823], ["O", 0.5147, 0.623, 0.7126], ["O", 0.979, 0.8865, 0.7926], ["O", 0.7417, 0.8912, 0.7697], ["O", 0.5969, 0.6202, 0.7968], ["O", 0.028, 0.0331, 0.6684], ["O", 0.3617, 0.0197, 0.7203], ["O", 0.5289, 0.2889, 0.8503], ["O", 0.3475, 0.3833, 0.9102], ["O", 0.8451, 0.6675, 0.9618], ["O", 0.166, 0.839, 0.6683], ["Zr", 0.7825, 0.7247, 0.7761], ["O", 0.5676, 0.0522, 0.8439], ["O", 0.8366, 0.6647, 0.6692], ["O", 0.1594, 0.1468, 0.7227], ["Zr", 0.8022, 0.3201, 0.6988], ["O", 0.332, 0.138, 0.8973], ["Ti", 0.8374, 0.4132, 0.798], ["Zr", 0.1243, 0.0447, 0.7653], ["O", 0.4847, 0.4832, 0.666], ["O", 0.1018, 0.8532, 0.9076], ["O", 0.9361, 0.2536, 0.912], ["O", 0.4951, 0.0033, 0.9625], ["O", 0.8593, 0.8522, 0.9108], ["O", 0.3761, 0.5048, 0.8421], ["O", 0.8568, 0.2595, 0.7782], ["O", 0.9743, 0.4832, 0.9614], ["O", 0.9831, 0.9814, 0.9629], ["Zr", 0.7199, 0.0623, 0.7598], ["O", 0.4547, 0.7176, 0.8926], ["O", 0.5049, 0.4778, 0.9613], ["O", 0.9017, 0.6137, 0.7915], ["O", 0.3391, 0.1699, 0.6646], ["O", 0.5274, 0.028, 0.7792], ["O", 0.8184, 0.3863, 0.8395], ["Zr", 0.8259, 0.3475, 0.9321], ["O", 0.6584, 0.3288, 0.963], ["O", 0.219, 0.8257, 0.7953], ["O", 0.195, 0.6912, 0.7177], ["Ti", 0.4492, 0.1112, 0.8685], ["O", 0.6675, 0.8639, 0.9598], ["Zr", 0.035, 0.2134, 0.7004], ["Ti", 0.7966, 0.7801, 0.8713], ["O", 0.9672, 0.3299, 0.7247], ["O", 0.088, 0.2044, 0.7771], ["Ti", 0.6984, 0.8415, 0.7131], ["Ti", 0.3455, 0.5144, 0.6932], ["Zr", 0.5055, 0.2023, 0.7543], ["O", 0.1476, 0.8369, 0.9641], ["O", 0.9887, 0.5064, 0.669], ["Ti", 0.1375, 0.0106, 0.8877], ["O", 0.681, 0.8364, 0.6703], ["O", 0.1818, 0.4592, 0.8866], ["O", 0.4872, 0.9811, 0.6668], ["O", 0.6835, 0.9777, 0.9043], ["Ti", 0.5592, 0.9029, 0.8661], ["Zr", 0.0992, 0.3865, 0.7693], ["Zr", 0.0155, 0.6807, 0.7033], ["O", 0.5182, 0.3522, 0.7248], ["Ti", 0.9937, 0.8241, 0.943], ["O", 0.669, 0.3529, 0.6678], ["Zr", 0.3865, 0.8572, 0.7038], ["Zr", 0.0506, 0.7857, 0.8257], ["O", 0.8212, 0.167, 0.9626], ["O", 0.6606, 0.1755, 0.7279], ["O", 0.0747, 0.1261, 0.9081], ["O", 0.1802, 0.3475, 0.6659], ["O", 0.6262, 0.3015, 0.9064], ["O", 0.0615, 0.8657, 0.7261]]}, "structure_after_r2scan": {"lattice_angstrom": [[9.228, 5.328, 0.0], [-9.228, 5.328, 0.0], [0.0, 0.0, 43.488]], "sites_fractional": [["Si", 0.9999, 0.5006, 0.6315], ["Si", 0.1686, 0.8344, 0.6295], ["Si", 0.0064, 0.0055, 0.6306], ["Si", 0.1705, 0.3351, 0.6279], ["Si", 0.3373, 0.6678, 0.6303], ["Si", 0.3378, 0.1692, 0.6278], ["Si", 0.4992, 0.4968, 0.6283], ["Si", 0.6699, 0.8327, 0.6315], ["Si", 0.5001, 0.998, 0.6302], ["Si", 0.6677, 0.3365, 0.6299], ["Si", 0.8353, 0.6659, 0.6314], ["Si", 0.8383, 0.1702, 0.6303], ["C", 0.1688, 0.667, 0.6169], ["C", 0.3347, 0.9993, 0.615], ["C", 0.1698, 0.1687, 0.6144], ["C", 0.3357, 0.5024, 0.6149], ["C", 0.5037, 0.833, 0.6161], ["C", 0.5033, 0.3344, 0.6142], ["C", 0.6686, 0.6663, 0.6166], ["C", 0.836, 0.0012, 0.6171], ["C", 0.6685, 0.1677, 0.617], ["C", 0.8355, 0.5012, 0.6156], ["C", 0.0012, 0.8348, 0.6167], ["C", 0.0027, 0.3361, 0.6156], ["Si", 0.1668, 0.6664, 0.5727], ["Si", 0.3333, 0.9994, 0.572], ["Si", 0.1667, 0.1666, 0.5717], ["Si", 0.3338, 0.5007, 0.5718], ["Si", 0.5007, 0.8329, 0.5726], ["Si", 0.5009, 0.3336, 0.5716], ["Si", 0.6672, 0.6667, 0.5727], ["Si", 0.8336, 0.0001, 0.5729], ["Si", 0.667, 0.1669, 0.5728], ["Si", 0.8337, 0.5002, 0.5725], ["Si", 0.9999, 0.8335, 0.5727], ["Si", 0.0001, 0.334, 0.5723], ["C", 0.1667, 0.5, 0.5579], ["C", 0.3333, 0.8333, 0.5579], ["C", 0.1667, 1.0, 0.5579], ["C", 0.3333, 0.3333, 0.5579], ["C", 0.5, 0.6667, 0.5579], ["C", 0.5, 0.1667, 0.5579], ["C", 0.6667, 0.5, 0.5579], ["C", 0.8333, 0.8333, 0.5579], ["C", 0.6667, 1.0, 0.5579], ["C", 0.8333, 0.3333, 0.5579], ["C", 0.0, 0.6667, 0.5579], ["C", 0.0, 0.1667, 0.5579], ["Si", 0.1667, 0.5, 0.5144], ["Si", 0.3333, 0.8333, 0.5144], ["Si", 0.1667, 1.0, 0.5144], ["Si", 0.3333, 0.3333, 0.5144], ["Si", 0.5, 0.6667, 0.5144], ["Si", 0.5, 0.1667, 0.5144], ["Si", 0.6667, 0.5, 0.5144], ["Si", 0.8333, 0.8333, 0.5144], ["Si", 0.6667, 1.0, 0.5144], ["Si", 0.8333, 0.3333, 0.5144], ["Si", 0.0, 0.6667, 0.5144], ["Si", 0.0, 0.1667, 0.5144], ["C", 0.1667, 0.6667, 0.4999], ["C", 0.3333, 0.0, 0.4999], ["C", 0.1667, 0.1667, 0.4999], ["C", 0.3333, 0.5, 0.4999], ["C", 0.5, 0.8333, 0.4999], ["C", 0.5, 0.3333, 0.4999], ["C", 0.6667, 0.6667, 0.4999], ["C", 0.8333, 0.0, 0.4999], ["C", 0.6667, 0.1667, 0.4999], ["C", 0.8333, 0.5, 0.4999], ["C", 0.0, 0.8333, 0.4999], ["C", 0.0, 0.3333, 0.4999], ["Si", 0.1667, 0.6667, 0.4564], ["Si", 0.3333, 0.0, 0.4564], ["Si", 0.1667, 0.1667, 0.4564], ["Si", 0.3333, 0.5, 0.4564], ["Si", 0.5, 0.8333, 0.4564], ["Si", 0.5, 0.3333, 0.4564], ["Si", 0.6667, 0.6667, 0.4564], ["Si", 0.8333, 0.0, 0.4564], ["Si", 0.6667, 0.1667, 0.4564], ["Si", 0.8333, 0.5, 0.4564], ["Si", 0.0, 0.8333, 0.4564], ["Si", 0.0, 0.3333, 0.4564], ["C", 1.0, 0.5, 0.4421], ["C", 0.1667, 0.8333, 0.4421], ["C", 0.0, 0.0, 0.4421], ["C", 0.1667, 0.3333, 0.4421], ["C", 0.3333, 0.6667, 0.4421], ["C", 0.3333, 0.1667, 0.4421], ["C", 0.5, 0.5, 0.4421], ["C", 0.6667, 0.8333, 0.4421], ["C", 0.5, 1.0, 0.4421], ["C", 0.6667, 0.3333, 0.4421], ["C", 0.8333, 0.6667, 0.4421], ["C", 0.8333, 0.1667, 0.4421], ["Si", 1.0, 0.5, 0.3986], ["Si", 0.1667, 0.8333, 0.3986], ["Si", 0.0, 0.0, 0.3986], ["Si", 0.1667, 0.3333, 0.3986], ["Si", 0.3333, 0.6667, 0.3986], ["Si", 0.3333, 0.1667, 0.3986], ["Si", 0.5, 0.5, 0.3986], ["Si", 0.6667, 0.8333, 0.3986], ["Si", 0.5, 1.0, 0.3986], ["Si", 0.6667, 0.3333, 0.3986], ["Si", 0.8333, 0.6667, 0.3986], ["Si", 0.8333, 0.1667, 0.3986], ["C", 0.1667, 0.6667, 0.3841], ["C", 0.3333, 0.0, 0.3841], ["C", 0.1667, 0.1667, 0.3841], ["C", 0.3333, 0.5, 0.3841], ["C", 0.5, 0.8333, 0.3841], ["C", 0.5, 0.3333, 0.3841], ["C", 0.6667, 0.6667, 0.3841], ["C", 0.8333, 0.0, 0.3841], ["C", 0.6667, 0.1667, 0.3841], ["C", 0.8333, 0.5, 0.3841], ["C", 0.0, 0.8333, 0.3841], ["C", 0.0, 0.3333, 0.3841], ["H", 0.1667, 0.6667, 0.3595], ["H", 0.3333, 0.0, 0.3595], ["H", 0.1667, 0.1667, 0.3595], ["H", 0.3333, 0.5, 0.3595], ["H", 0.5, 0.8333, 0.3595], ["H", 0.5, 0.3333, 0.3595], ["H", 0.6667, 0.6667, 0.3595], ["H", 0.8333, 0.0, 0.3595], ["H", 0.6667, 0.1667, 0.3595], ["H", 0.8333, 0.5, 0.3595], ["H", 0.0, 0.8333, 0.3595], ["H", 0.0, 0.3333, 0.3595], ["Si", 0.9949, 0.4973, 0.9995], ["Si", 0.1631, 0.8328, 0.0013], ["Si", 0.9958, 0.9966, 0.0017], ["Si", 0.1628, 0.3318, 0.9983], ["Si", 0.3327, 0.6672, 0.9986], ["Si", 0.3309, 0.1642, 0.0014], ["Si", 0.4987, 0.4956, 0.9987], ["Si", 0.664, 0.8364, 0.9987], ["Si", 0.4964, 1.0, 0.0008], ["Si", 0.6631, 0.3316, 0.0017], ["Si", 0.8308, 0.6634, 0.0005], ["Si", 0.8287, 0.1656, 0.0009], ["C", 0.1642, 0.6644, 0.0133], ["C", 0.3302, 0.998, 0.0153], ["C", 0.1632, 0.1657, 0.0138], ["C", 0.3313, 0.4985, 0.0125], ["C", 0.498, 0.8328, 0.0144], ["C", 0.4973, 0.3316, 0.0156], ["C", 0.6642, 0.6673, 0.0126], ["C", 0.8306, 0.9996, 0.0145], ["C", 0.6637, 0.1654, 0.0152], ["C", 0.8308, 0.4986, 0.015], ["C", 0.996, 0.8311, 0.0157], ["C", 0.998, 0.3323, 0.014], ["Si", 0.1663, 0.6659, 0.0573], ["Si", 0.333, 0.9996, 0.0582], ["Si", 0.166, 0.1669, 0.0577], ["Si", 0.3329, 0.4996, 0.0569], ["Si", 0.4997, 0.8329, 0.0576], ["Si", 0.4996, 0.3332, 0.0582], ["Si", 0.6659, 0.6669, 0.0571], ["Si", 0.8324, 0.9997, 0.0579], ["Si", 0.666, 0.1662, 0.0582], ["Si", 0.833, 0.4999, 0.0581], ["Si", 0.9991, 0.8327, 0.0584], ["Si", 1.0, 0.3333, 0.0576], ["C", 0.1667, 0.5, 0.0722], ["C", 0.3333, 0.8333, 0.0722], ["C", 0.1667, 1.0, 0.0722], ["C", 0.3333, 0.3333, 0.0722], ["C", 0.5, 0.6667, 0.0722], ["C", 0.5, 0.1667, 0.0722], ["C", 0.6667, 0.5, 0.0722], ["C", 0.8333, 0.8333, 0.0722], ["C", 0.6667, 1.0, 0.0722], ["C", 0.8333, 0.3333, 0.0722], ["C", 0.0, 0.6667, 0.0722], ["C", 0.0, 0.1667, 0.0722], ["Si", 0.1667, 0.5, 0.1158], ["Si", 0.3333, 0.8333, 0.1158], ["Si", 0.1667, 1.0, 0.1158], ["Si", 0.3333, 0.3333, 0.1158], ["Si", 0.5, 0.6667, 0.1158], ["Si", 0.5, 0.1667, 0.1158], ["Si", 0.6667, 0.5, 0.1158], ["Si", 0.8333, 0.8333, 0.1158], ["Si", 0.6667, 1.0, 0.1158], ["Si", 0.8333, 0.3333, 0.1158], ["Si", 0.0, 0.6667, 0.1158], ["Si", 0.0, 0.1667, 0.1158], ["C", 0.1667, 0.6667, 0.1303], ["C", 0.3333, 0.0, 0.1303], ["C", 0.1667, 0.1667, 0.1303], ["C", 0.3333, 0.5, 0.1303], ["C", 0.5, 0.8333, 0.1303], ["C", 0.5, 0.3333, 0.1303], ["C", 0.6667, 0.6667, 0.1303], ["C", 0.8333, 0.0, 0.1303], ["C", 0.6667, 0.1667, 0.1303], ["C", 0.8333, 0.5, 0.1303], ["C", 0.0, 0.8333, 0.1303], ["C", 0.0, 0.3333, 0.1303], ["Si", 0.1667, 0.6667, 0.1737], ["Si", 0.3333, 0.0, 0.1737], ["Si", 0.1667, 0.1667, 0.1737], ["Si", 0.3333, 0.5, 0.1737], ["Si", 0.5, 0.8333, 0.1737], ["Si", 0.5, 0.3333, 0.1737], ["Si", 0.6667, 0.6667, 0.1737], ["Si", 0.8333, 0.0, 0.1737], ["Si", 0.6667, 0.1667, 0.1737], ["Si", 0.8333, 0.5, 0.1737], ["Si", 0.0, 0.8333, 0.1737], ["Si", 0.0, 0.3333, 0.1737], ["C", 1.0, 0.5, 0.188], ["C", 0.1667, 0.8333, 0.188], ["C", 0.0, 0.0, 0.188], ["C", 0.1667, 0.3333, 0.188], ["C", 0.3333, 0.6667, 0.188], ["C", 0.3333, 0.1667, 0.188], ["C", 0.5, 0.5, 0.188], ["C", 0.6667, 0.8333, 0.188], ["C", 0.5, 1.0, 0.188], ["C", 0.6667, 0.3333, 0.188], ["C", 0.8333, 0.6667, 0.188], ["C", 0.8333, 0.1667, 0.188], ["Si", 1.0, 0.5, 0.2316], ["Si", 0.1667, 0.8333, 0.2316], ["Si", 0.0, 0.0, 0.2316], ["Si", 0.1667, 0.3333, 0.2316], ["Si", 0.3333, 0.6667, 0.2316], ["Si", 0.3333, 0.1667, 0.2316], ["Si", 0.5, 0.5, 0.2316], ["Si", 0.6667, 0.8333, 0.2316], ["Si", 0.5, 1.0, 0.2316], ["Si", 0.6667, 0.3333, 0.2316], ["Si", 0.8333, 0.6667, 0.2316], ["Si", 0.8333, 0.1667, 0.2316], ["C", 0.1667, 0.6667, 0.2461], ["C", 0.3333, 0.0, 0.2461], ["C", 0.1667, 0.1667, 0.2461], ["C", 0.3333, 0.5, 0.2461], ["C", 0.5, 0.8333, 0.2461], ["C", 0.5, 0.3333, 0.2461], ["C", 0.6667, 0.6667, 0.2461], ["C", 0.8333, 0.0, 0.2461], ["C", 0.6667, 0.1667, 0.2461], ["C", 0.8333, 0.5, 0.2461], ["C", 0.0, 0.8333, 0.2461], ["C", 0.0, 0.3333, 0.2461], ["H", 0.1667, 0.6667, 0.2707], ["H", 0.3333, 0.0, 0.2707], ["H", 0.1667, 0.1667, 0.2707], ["H", 0.3333, 0.5, 0.2707], ["H", 0.5, 0.8333, 0.2707], ["H", 0.5, 0.3333, 0.2707], ["H", 0.6667, 0.6667, 0.2707], ["H", 0.8333, 0.0, 0.2707], ["H", 0.6667, 0.1667, 0.2707], ["H", 0.8333, 0.5, 0.2707], ["H", 0.0, 0.8333, 0.2707], ["H", 0.0, 0.3333, 0.2707], ["O", 0.4429, 0.7509, 0.8183], ["O", 0.0552, 0.4477, 0.8097], ["O", 0.3426, 0.6635, 0.6689], ["Zr", 0.0411, 0.4737, 0.8579], ["Zr", 0.4742, 0.3052, 0.9358], ["O", 0.2117, 0.408, 0.7216], ["O", 0.3057, 0.4881, 0.78], ["O", 0.4425, 0.9427, 0.8963], ["O", 0.3462, 0.6835, 0.961], ["O", 0.6593, 0.335, 0.7835], ["O", 0.6164, 0.5624, 0.8856], ["O", 0.8413, 0.6456, 0.8511], ["O", 0.3355, 0.1642, 0.9642], ["Ti", 0.4173, 0.9, 0.8063], ["O", 0.7621, 0.6995, 0.7277], ["O", 0.1524, 0.3252, 0.9602], ["O", 0.3254, 0.1284, 0.7773], ["O", 0.1235, 0.6742, 0.8528], ["Zr", 0.7078, 0.4329, 0.8701], ["Zr", 0.6418, 0.511, 0.7002], ["O", 0.8462, 0.0143, 0.7176], ["Zr", 0.211, 0.0252, 0.6942], ["O", 0.9005, 0.4681, 0.8941], ["O", 0.8581, 0.1896, 0.6682], ["O", 0.687, 0.8323, 0.8538], ["Zr", 0.4841, 0.8511, 0.9352], ["O", 0.247, 0.9879, 0.8525], ["O", 0.5608, 0.8735, 0.7259], ["Zr", 0.8543, 0.0298, 0.9303], ["O", 0.9849, 0.9129, 0.8569], ["O", 0.8335, 0.4981, 0.7189], ["Ti", 0.4402, 0.5807, 0.8077], ["Ti", 0.1437, 0.3134, 0.9178], ["Ti", 0.4229, 0.5265, 0.8831], ["O", 0.5092, 0.6098, 0.7131], ["O", 0.9867, 0.8786, 0.7931], ["O", 0.7469, 0.8823, 0.7694], ["O", 0.6124, 0.5989, 0.7965], ["O", 0.0298, 0.028, 0.6682], ["O", 0.3598, 0.0105, 0.721], ["O", 0.5293, 0.2656, 0.8527], ["O", 0.3471, 0.3745, 0.911], ["O", 0.8452, 0.6655, 0.9625], ["O", 0.1661, 0.8355, 0.6682], ["Zr", 0.7921, 0.7196, 0.7748], ["O", 0.5178, 0.0008, 0.8418], ["O", 0.8358, 0.6593, 0.6692], ["O", 0.1642, 0.1434, 0.7218], ["Zr", 0.8033, 0.3142, 0.6982], ["O", 0.3355, 0.1292, 0.9019], ["Ti", 0.8401, 0.4074, 0.7985], ["Zr", 0.1273, 0.0323, 0.7642], ["O", 0.4844, 0.4794, 0.6659], ["O", 0.0898, 0.8416, 0.9068], ["O", 0.9363, 0.244, 0.9126], ["O", 0.4937, 0.9991, 0.9632], ["O", 0.8472, 0.8396, 0.9127], ["O", 0.3856, 0.4785, 0.8435], ["O", 0.8544, 0.2494, 0.78], ["O", 0.9756, 0.4817, 0.962], ["O", 0.9796, 0.9779, 0.9634], ["Zr", 0.743, 0.0625, 0.7562], ["O", 0.4506, 0.7079, 0.8926], ["O", 0.5054, 0.4765, 0.9618], ["O", 0.9073, 0.6074, 0.793], ["O", 0.3418, 0.1697, 0.6648], ["O", 0.5411, 0.0159, 0.7761], ["O", 0.8216, 0.3756, 0.8398], ["Zr", 0.8288, 0.3427, 0.9332], ["O", 0.661, 0.3275, 0.964], ["O", 0.2328, 0.8432, 0.7998], ["O", 0.1945, 0.6907, 0.7179], ["Ti", 0.4283, 0.0897, 0.8707], ["O", 0.6659, 0.8616, 0.9605], ["Zr", 0.0348, 0.2013, 0.6991], ["Ti", 0.7982, 0.7717, 0.8726], ["O", 0.9501, 0.2952, 0.7262], ["O", 0.065, 0.1743, 0.7756], ["Ti", 0.6941, 0.8263, 0.7114], ["Ti", 0.3407, 0.507, 0.6927], ["Zr", 0.5107, 0.1943, 0.7547], ["O", 0.1476, 0.8385, 0.9641], ["O", 0.9888, 0.5003, 0.6693], ["Ti", 0.1402, 0.0029, 0.8866], ["O", 0.6757, 0.8267, 0.6694], ["O", 0.1829, 0.4479, 0.886], ["O", 0.4876, 0.9805, 0.667], ["O", 0.6806, 0.971, 0.904], ["Ti", 0.5552, 0.8832, 0.8691], ["Zr", 0.093, 0.365, 0.7694], ["Zr", 0.0139, 0.6773, 0.7029], ["O", 0.5238, 0.3443, 0.725], ["Ti", 0.991, 0.8205, 0.9433], ["O", 0.6689, 0.3481, 0.6679], ["Zr", 0.3889, 0.8522, 0.7033], ["Zr", 0.0537, 0.7876, 0.8286], ["O", 0.8204, 0.1628, 0.9629], ["O", 0.6617, 0.1674, 0.7265], ["O", 0.0747, 0.1176, 0.9084], ["O", 0.18, 0.3424, 0.6657], ["O", 0.6349, 0.2995, 0.9085], ["O", 0.0607, 0.862, 0.7265]]}, "definitions": "The barrier for holes is the channel's valence edge less the insulator's, and that for electrons is the insulator's conduction edge less the channel's. By our own rule, the glass's valence edge passes over one filled level for every 20 anions, which in oxides usually puts it 0.2 to 0.7 eV under the highest, and with nitrogen can put it further. Its conduction edge passes over up to as many empty levels that are spread over fewer than ten atoms.", "run_times": ["r²SCAN and HSE06 on the channel's crystal (8 atoms): 8 s on 16 vCPUs (Intel Xeon).", "melt, quench and vibrations of the glass with PET-MAD, 6 runs (105 atoms): 2,204 to 2,506 s each on 4 vCPUs (AMD EPYC).", "r²SCAN relaxation of the glass in the DFT code, 6 runs (105 atoms): 229 to 558 s each on 16 vCPUs (AMD EPYC).", "levels of the glass in the DFT code, once with HSE06 and twice with dielectric-dependent PBE0, 6 runs (105 atoms): 241 to 384 s each on 16 vCPUs (AMD EPYC).", "melt and quench of the insulator on the channel with PET-MAD, 10 runs (270 atoms): 1,006 to 1,803 s each on 16 vCPUs (AMD EPYC, Intel Xeon).", "r²SCAN relaxation of the stack in the DFT code, 10 runs (366 atoms): 230 to 460 s each on 16 vCPUs (AMD EPYC, Intel Xeon)."]}